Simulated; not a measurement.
{"formula": "C4H8CaO10P2", "space_group": "P2/c", "property": "Bader charges", "method": {"name": "r²SCAN+rVV10, with Bader's analysis of the density", "program": "our DFT code", "known_error": "In our tests on over 100 crystals, our DFT code's and VASP's mean charges of an element differed by 0.01 e in the median, and by about 0.3 e at most, in perchlorates, where our DFT code's match a calculation with all the electrons."}, "notes": ["Sites are numbered by element in the order of the structure's list, and are given only where an element's atoms differ by 0.05 e or more.", "A Bader charge is not an oxidation state: in a salt it's usually smaller, and in an alloy it also counts how the atoms share the space.", "Our own script averages the atoms' charges, and gives any maximum of the density on a bond between two like atoms of a non-metal or metalloid to those atoms.", "The remaining notes are on the crystal's structure and ground state.", "The gap in r²SCAN+rVV10 is typically 20 to 30% too narrow, by our tests."], "structure": {"cell": {"a": 12.824, "b": 5.45, "c": 7.294, "beta": 105.81}, "sites": [["Ca", "2e", 0, 0.1223, 0.25], ["H", "4g", 0.1575, 0.2887, 0.0309], ["H", "4g", 0.2815, 0.3212, 0.5281], ["H", "4g", 0.2926, 0.0549, 0.6711], ["H", "4g", 0.4979, 0.2876, 0.0309], ["C", "4g", 0.285, 0.2542, 0.6706], ["C", "4g", 0.3793, 0.3657, 0.8145], ["P", "4g", 0.1575, 0.3256, 0.7195], ["O", "4g", 0.068, 0.1883, 0.5797], ["O", "4g", 0.1401, 0.3996, 0.2251], ["O", "4g", 0.1702, 0.1991, 0.9187], ["O", "4g", 0.3984, 0.4128, 0.3186], ["O", "4g", 0.4365, 0.2056, 0.9339]], "relaxed_in": "r²SCAN+rVV10", "starting_structure": "a measured one from the Crystallography Open Database"}, "values": {"mean_charges_e": {"Ca": 1.68, "H": 0.39, "C": 0.5, "P": 3.67, "O": -1.41}, "charges_of_unlike_sites_e": {"H1": 0.67, "H2": 0.11, "H3": 0.12, "H4": 0.66, "C1": -0.68, "C2": 1.68, "O1": -1.56, "O2": -1.55, "O3": -1.49, "O4": -1.25, "O5": -1.21}, "mean_basin_volumes_Å3": {"Ca": 11.8, "H": 3.6, "C": 7.8, "P": 3.4, "O": 16.5}}, "ground_state": {"method": "r²SCAN+rVV10", "program": "our DFT code", "energy_above_hull_meV_per_atom": 122, "magnetic_order": "none"}, "run_times": {"this_property": ["Our DFT code, r²SCAN+rVV10 single point with Bader charges (50 atoms, 80 k-points): 35 s on 16 vCPUs (AMD EPYC)."]}}